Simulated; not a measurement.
{"formula": "C17H16O2", "space_group": "P2_1", "property": "effective masses", "method": {"name": "r²SCAN+rVV10 without spin–orbit coupling or phonons, as the bare bands' conductivity masses, averaged over each edge's carriers at 300 K", "program": "The DFT code and BoltzTraP2 26.3.1"}, "notes": ["A carrier's mass is the harmonic mean over directions.", "The distance to the next band is the least at one k-point, among the states within 0.1 eV of the edge.", "A density-of-states mass gives the effective density of states at 300 K, and can lie under the conductivity mass where a band isn't parabolic.", "Values are capped at 50 mₑ. A heavier mass is only rough, and the interpolation's noise can make it far too light.", "Coordinates of k are in the reciprocal axes of the conventional cell.", "The remaining notes are on the crystal's structure and ground state.", "In a crystal of molecules, the gap in r²SCAN+rVV10 was typically 35 to 45% narrower than by G₀W₀ in our tests."], "structure": {"cell": {"a": 6.077, "b": 6.6, "c": 15.428, "beta": 96.06}, "sites": [["C", "2a", -0.0171, -0.0165, 0.443], ["C", "2a", 0.0029, 0.069, 0.7533], ["C", "2a", 0.0104, 0.2408, 0.8185], ["C", "2a", 0.0474, 0.581, 0.6373], ["C", "2a", 0.0876, 0.5165, 0.9551], ["C", "2a", 0.1127, 0.0172, 0.0989], ["C", "2a", 0.1528, 0.8806, 0.1676], ["C", "2a", 0.1884, 0.4763, 0.504], ["C", "2a", 0.2104, 0.2422, 0.872], ["C", "2a", 0.2499, 0.6706, 0.6664], ["C", "2a", 0.2526, 0.3793, 0.9404], ["C", "2a", 0.2486, 0, 0.7561], ["C", "2a", 0.288, 0.7695, 0.7544], ["C", "2a", 0.3564, 0.0873, 0.8422], ["C", "2a", 0.3906, 0.5658, 0.532], ["C", "2a", 0.3572, 0.1109, 0.684], ["C", "2a", 0.4211, 0.661, 0.6127], ["H", "2a", 0.0585, 0.6211, 0.3126], ["H", "2a", 0.0852, 0.0866, 0.3209], ["H", "2a", 0.1154, 0.6251, 0.0078], ["H", "2a", 0.1642, 0.3994, 0.4417], ["H", "2a", 0.1394, 0.9104, 0.464], ["H", "2a", 0.1842, 0.6985, 0.7992], ["H", "2a", 0.2379, 0.1283, 0.0875], ["H", "2a", 0.243, 0.459, 0.1862], ["H", "2a", 0.3084, 0.8848, 0.2091], ["H", "2a", 0.2748, 0.0671, 0.6205], ["H", "2a", 0.3411, 0.275, 0.6898], ["H", "2a", 0.4097, 0.3788, 0.9809], ["H", "2a", 0.42, 0.2279, 0.3646], ["H", "2a", 0.4609, 0.746, 0.7802], ["H", "2a", 0.5247, 0.5614, 0.4911], ["H", "2a", 0.4676, 0.572, 0.3137], ["O", "2a", 0.1318, 0.4071, 0.2218], ["O", "2a", 0.4604, 0.5409, 0.1226]], "relaxed_in": "r²SCAN+rVV10", "starting_structure": "a measured one from the Crystallography Open Database"}, "values": {"electron_mass_mₑ": 13, "electron_masses_by_direction_mₑ": {"along a": 5.1, "along b": 36, "normal to the ab plane": "over 50"}, "electron_density_of_states_mass_mₑ": 13, "effective_density_of_conduction_states_at_300_K_per_cm3": 1.2e+21, "conduction_bottom_at": "near k = (0.4, 0, 0.17)", "distance_to_the_next_conduction_band_eV": 0.0, "hole_mass_mₑ": 21, "hole_masses_by_direction_mₑ": {"along b": 9.3, "normal to the bc plane": 38, "along c": "over 50"}, "hole_density_of_states_mass_mₑ": 10, "effective_density_of_valence_states_at_300_K_per_cm3": 8.4e+20, "valence_top_at": "zone-boundary point k = (0.5, 0, −0.5)", "distance_to_the_next_valence_band_eV": 0.0}, "ground_state": {"method": "r²SCAN+rVV10", "program": "dft", "energy_above_hull_meV_per_atom": 160, "magnetic_order": "none"}, "notes_on_the_results": {"notes": ["Electrons, whose edge lies at a point near k = (0.4, 0, 0.17): 5.09 mₑ along a, 36.3 along b and 400 normal to the ab plane, with a harmonic mean of 13.2. Their density-of-states mass, with all bands and valleys, is 13.3 mₑ. At the edge's own wavevector, the next band lies 0.07 eV higher. Among the states within 0.1 eV of the edge, that vertical distance falls to zero.", "The valence band comes within 0.02 eV of its top at a point near k = (0.4, 0, 0.17) too.", "Holes, whose edge lies at the zone-boundary point k = (0.5, 0, −0.5): 9.26 mₑ along b, 37.9 normal to the bc plane and 140 along c, with a harmonic mean of 21.2. Their band comes within 0.02 eV of that edge at a point near k = (0.4, 0, 0.17), where the gap counts as direct. Their density-of-states mass, with all bands and valleys, is 10.4 mₑ. At the edge's own wavevector, the next band lies 0.07 eV lower. Among the states within 0.1 eV of the edge, that vertical distance falls to zero."], "on_the_method": {"known_error": "We have no test on crystals of molecules or on bands as narrow as its electrons' and holes', whose masses depend strongly on the functional, and whose real carriers often hop as small polarons."}}, "run_times": {"this_property": ["r²SCAN+rVV10 single point with band energies, 6 runs (70 atoms, 18 k-points): from 13 s (bands at 1 k-point) to 2.8 min (bands at 320 k-points) on 16 vCPUs (Intel Xeon), summing to 8.3 min.", "BoltzTraP2, band interpolation and Boltzmann transport (70 atoms, 8 bands, 232 irreducible k-points): 5 s on 4 vCPUs (AMD EPYC).", "Together these used 2.2 vCPU-hours."]}}